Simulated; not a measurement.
{"formula": "Sn2P2O7", "space_group": "P-1", "property": "band gap", "method": {"name": "HSE06, without phonons or spin–orbit coupling, but for the values that name the coupling", "program": "dft", "known_error": "In our tests on crystals other than halides to which it gave 4 to 6 eV, HSE06 missed 14 measured band gaps by 0.4 eV on average, nearly always too narrow, and 28 edges of absorption by as much, either way."}, "notes": ["HSE06's band edges were sought on its k-mesh, at points where the ground state's bands lie at or near their edges, and where its own levels pointed to a narrower gap. So a place that symmetry doesn't fix is usually taken from those bands, and is only rough.", "The change that spin–orbit coupling makes to the gap is from HSE06 made self-consistent with it.", "Coordinates of k are in the reciprocal axes of the conventional cell.", "The remaining notes are on the crystal's structure and ground state.", "A crystal with this formula and space group has been made, but this one began from another, predicted structure, and needn't have the same arrangement of atoms."], "caution": "The crystal's structure or ground state is in some doubt; see the notes after the results.", "structure": {"cell": {"a": 7.139, "b": 6.998, "c": 14.286, "alpha": 79.89, "beta": 107.61, "gamma": 89.55}, "sites": [["Sn", "2i", 0.1747, 0.267, 0.1144], ["Sn", "2i", 0.1971, 0.6881, 0.3638], ["Sn", "2i", 0.2804, 0.3189, 0.8486], ["Sn", "2i", 0.3737, 0.8551, 0.6286], ["P", "2i", 0.2319, 0.797, 0.0604], ["P", "2i", 0.1387, 0.2074, 0.4366], ["P", "2i", 0.3107, 0.41, 0.5979], ["P", "2i", 0.3846, 0.7861, 0.8915], ["O", "2i", 0.0559, 0.6736, 0.0274], ["O", "2i", -0.0677, 0.1521, 0.3911], ["O", "2i", 0.2557, 0.4518, 0.6858], ["O", "2i", 0.1767, 0.9654, 0.1017], ["O", "2i", 0.1377, 0.2908, 0.5372], ["O", "2i", 0.2898, 0.8886, 0.962], ["O", "2i", 0.2598, 0.6176, 0.8642], ["O", "2i", 0.2089, 0.3732, 0.3738], ["O", "2i", 0.3108, 0.6052, 0.5274], ["O", "2i", 0.4082, 0.6664, 0.1307], ["O", "2i", 0.2837, 0.0296, 0.4728], ["O", "2i", 0.4033, 0.2857, 0.0409], ["O", "2i", 0.4998, 0.2842, 0.6235], ["O", "2i", 0.3813, 0.9432, 0.8048]], "relaxed_in": "r²SCAN", "starting_structure": "a calculated one from the Materials Project"}, "values": {"band_gap_eV": 4.07, "gap_type": "indirect", "valence_top_at": "zone-boundary point k = (0, 0.5, 0)", "conduction_bottom_at": "near k = (−0.48, 0.4, 0.2)", "least_direct_gap_eV": 4.22, "least_direct_gap_at": "near k = (−0.44, 0.41, 0.19)", "band_gap_with_spin_orbit_eV": 4.04, "least_direct_gap_with_spin_orbit_eV": 4.2}, "ground_state": {"method": "r²SCAN", "program": "dft", "energy_above_hull_meV_per_atom": 25, "band_gap_eV": 3.39, "band_gap_with_spin_orbit_eV": 3.37, "magnetic_order": "none"}, "notes_on_the_results": {"notes": ["The remaining notes are on the crystal's structure and ground state.", "The crystal's relaxation moved far from the starting structure.", "The crystal lies 25 meV per atom above another structure of this formula, a measured one (COD 4000542) in space group P-1 too but with its atoms arranged differently."]}, "run_times": {"this_property": ["HSE06 single point with band energies (44 atoms, 12 k-points, bands at 8 k-points): 65 s on 32 vCPUs (Intel Xeon).", "HSE06 single point with band energies (44 atoms, 9 k-points, bands at 3 k-points): 72 s on 16 vCPUs (Intel Xeon).", "HSE06+SOC single point with band energies (44 atoms, 9 k-points, bands at 3 k-points): 6.8 min on 32 vCPUs (Intel Xeon).", "Together these used 4.5 vCPU-hours."]}}